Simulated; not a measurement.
{"formula": "Ti", "space_group": "P6_3/mmc", "property": "the elastic constants, and the bulk, shear and Young's moduli", "method": {"name": "small strains, starting from the crystal as relaxed in RPBE", "program": "our DFT code", "run_in": "RPBE", "as_run": ["Our DFT code strained the relaxed crystal, in RPBE."], "in_general": "The cell is strained slightly along each independent direction, its atoms are relaxed, and the elastic constants are read from the stresses, in the ground state's own method and magnetic order. The moduli are Hill's means for a dense polycrystal at 0 K. They say how a perfect crystal gives at first, and nothing of when it yields or breaks. Our DFT code, VASP or ABINIT gives the forces and stresses, and our own scripts fit the constants to them. Outside our DFT code they also relax the atoms, and they correct VASP's stress for its cutoff."}, "notes": ["Our DFT code strained the relaxed crystal, in RPBE."], "values": {"bulk_modulus_in_GPa": 105, "shear_modulus_in_GPa": 48, "Young's_modulus_in_GPa": 125}, "structure": {"cell": {"a": 2.967, "c": 4.696}, "sites": [["Ti", "2c", "1/3", "2/3", 0.25]], "relaxed_in": "RPBE", "starting_structure": "a measured one from the Crystallography Open Database"}, "notes_on_the_results": {"notes": ["Elastic constants in GPa (atoms relaxed under strains of about 2%, x along a and y in the plane of a and b): C₁₁ = 170, C₁₂ = 75.6, C₁₃ = 69.3, C₃₃ = 180, C₄₄ = 45.5.", "A polycrystal, by Hill's mean: bulk modulus 105 GPa, shear modulus 48.0 GPa, Young's modulus 125 GPa, Poisson's ratio 0.30."]}, "run_times": {"this_calculation": ["Our DFT code, RPBE relaxation in a fixed cell for the elastic constants, 2 runs (2 atoms, 13,122 k-points, 1 step): 3 to 4 s each on 4 vCPUs (AMD EPYC).", "Our DFT code, RPBE relaxation in a fixed cell for the elastic constants, 2 runs (2 atoms, 13,122 k-points, 3 steps): 27 to 28 s each on 16 vCPUs.", "Together these used 15 vCPU-minutes."]}}